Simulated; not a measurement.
{"formula": "SeS2", "space_group": "C2", "property": "infrared spectrum", "method": {"name": "r²SCAN+rVV10, from the harmonic vibrations at Γ and the Born charges, with the response to a field in r²SCAN", "program": "dft", "known_error": "In our tests of r²SCAN on 200 measured infrared and Raman lines of 41 crystals, half of the frequencies were within 1.6% and nine in ten within 7%, soft ones worst, but no intensity was compared with a measurement."}, "notes": ["By symmetry, the optical modes are 3A + 3B, seen in both Raman and infrared spectra.", "Only a few kinds of bond are examined in naming a mode's motion, so it may also stretch others.", "The lines are at their harmonic, transverse frequencies. Stability away from Γ wasn't calculated. Intensities are areas, averaged over directions and for a mole of the formula as it's written. A relative one has the largest as 100. Brackets give the direction of the field that is absorbed. Only the main shares of the kinetic energy are given.", "The remaining notes are on the crystal's structure and ground state.", "Another structure of this formula, one from Alexandria in space group P1, lies 19 meV per atom below the crystal.", "The gap in r²SCAN+rVV10 is typically 20 to 30% too narrow, by our tests."], "values": {"infrared_active_lines": 6, "strongest_line_cm-1": 314, "its_intensity_km_per_mol": 15.3, "total_intensity_km_per_mol": 27.4, "highest_polar_longitudinal_frequency_cm-1": 461, "lines": [{"frequency_cm-1": 56, "symmetry": "B (⊥ b)", "relative_intensity": 5, "raman_active": true, "kinetic_energy": "S 69%, Se 31%"}, {"frequency_cm-1": 190, "symmetry": "A (∥ b)", "relative_intensity": 2, "raman_active": true, "kinetic_energy": "S 73%, Se 27%"}, {"frequency_cm-1": 192, "symmetry": "B (⊥ b)", "relative_intensity": 3, "raman_active": true, "kinetic_energy": "S 77%, Se 23%"}, {"frequency_cm-1": 314, "symmetry": "B (⊥ b)", "relative_intensity": 100, "raman_active": true, "kinetic_energy": "S 64%, Se 36%"}, {"frequency_cm-1": 387, "symmetry": "A (∥ b)", "relative_intensity": 12, "raman_active": true, "kinetic_energy": "S 86%"}, {"frequency_cm-1": 460, "symmetry": "A (∥ b)", "relative_intensity": 57, "raman_active": true, "kinetic_energy": "S 96%", "motion": "stretches S–S"}]}, "structure": {"cell": {"a": 5.325, "b": 7.829, "c": 4.545, "beta": 121.3}, "sites": [["Se", "2a", 0, 0, 0], ["S", "4c", 0.1609, 0.8219, 0.4402]], "relaxed_in": "r²SCAN+rVV10", "starting_structure": "a calculated one from the Alexandria database"}, "ground_state": {"method": "r²SCAN+rVV10", "program": "dft", "energy_above_hull_meV_per_atom": 65, "magnetic_order": "none"}, "notes_on_the_results": {"notes": ["The Born charges, as means over directions and each element's atoms, are 0.27 for Se and −0.13 for S. A line's dipole needn't follow from the mean Born charges, since their principal values run from 0.01 to 0.70 for Se."]}, "run_times": {"this_property": ["r²SCAN+rVV10 finite-difference Γ-point phonons with their ground state (3 atoms, 180 k-points): 15 s on 16 vCPUs (AMD EPYC).", "r²SCAN DFPT permittivity and Born charges with their ground state (3 atoms, 180 k-points, 600-point k-mesh for the density and further k-points of its own for the field's response): 60 s on 4 vCPUs (AMD EPYC).", "Together these used 8.0 vCPU-minutes."]}}